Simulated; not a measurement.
{"formula": "CoFe2Se4", "space_group": "C2/m", "property": "phonon-limited electrical resistivity", "method": {"name": "An attempt at harmonic phonons and their coupling to each spin's electrons by linear response in PBEsol, without spin–orbit coupling", "program": "dft", "known_error": "It leaves out magnons and disorder of the spins, and in our tests it gave 0.24 to 0.79 times the measured resistivities of seven magnets that are ordered at 300 K, and Fe's current a polarisation of 21%, against 77% measured in a film (arXiv:2412.20531)."}, "notes": ["It's in PBEsol since we don't run r²SCAN's linear response on magnets.", "The remaining notes are on the crystal's structure and ground state.", "Without a U, r²SCAN can turn an insulating sulfide or selenide with moments into a metal, as r²SCAN did GaV₄S₈ in our tests, though most such metals had no gap in HSE06 either.", "r²SCAN can give a metal moments that are too large, or that the real one lacks, and can choose the wrong order."], "caution": "Some of these results are doubtful; see the notes after them.", "values": {"resistivity_300K_microohm_cm": null}, "structure": {"cell": {"a": 14.817, "b": 3.375, "c": 7.089, "beta": 129.01}, "sites": [["Co", "2a", 0, 0, 0], ["Fe", "4i", 0.2281, 0, 0.3084], ["Se", "4i", 0.1222, 0, 0.4727], ["Se", "4i", 0.3797, 0, 0.0141]], "relaxed_in": "r²SCAN", "starting_structure": "a calculated one from the Materials Project"}, "ground_state": {"method": "r²SCAN", "program": "dft", "energy_above_hull_meV_per_atom": 99, "magnetic_order": "antiferromagnetic"}, "notes_on_the_results": {"notes": ["No value is given. PBEsol loses or turns 68% of its moments, so the response would be of another state than the ground state's. Either state may be the real one.", "Its phonons are real at the calculated wavevectors but come out imaginary between them, which can be a sign of a nearly unstable crystal, or only of interpolating a magnet's phonons. One such is 0.4i meV, at q = (0.5, 0, −0.25) in the reciprocal axes of the cell that is given, as folded into the magnetic cell's zone, which may be a real instability or the interpolation's fault. There were 2 runs, in which the phonons' mesh, the k-points and the Fermi surface's mesh stood for supercells of the following widths. At 11, 33 and 89 Å, some phonons came out imaginary between the calculated wavevectors. At 12, 37 and 99 Å, the same happened. No larger mesh was tried, by our limits on a calculation's memory and time.", "The run wasn't on the structure given, but on the one to which it relaxes again in PBEsol.", "The remaining notes are on the crystal's structure and ground state.", "The crystal's relaxation moved far from the starting structure.", "Another structure of this formula, one from the Materials Project in space group Cm, lies 8 meV per atom below the crystal.", "In its magnetic order, a distortion strains the crystal by up to 0.3% and shifts atoms by up to 0.03 Å, which is averaged out in the structure that is given."]}, "run_times": {"this_property": ["PBEsol single point (14 atoms, 36 k-points, spin-polarised): 12 s on 4 vCPUs (AMD EPYC).", "PBEsol relaxation, 3 runs (14 atoms, spin-polarised): from 54 s (180 k-points, 8 steps) to 71 s (432 k-points, 4 steps) on 16 vCPUs (AMD EPYC), summing to 3.2 min.", "PBEsol DFPT electron–phonon coupling with its ground state and Boltzmann resistivity, stopped early after an imaginary phonon, 2 runs (14 atoms, 216 k-points, 8-point q-mesh, spin-polarised): 3.5 to 3.9 h each on 60 vCPUs (Intel Xeon).", "Together these used 444 vCPU-hours."]}}